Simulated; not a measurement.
{"formula": "Y2MnIr4Si3", "space_group": "P-4m2", "property": "Bader charges", "method": {"name": "r²SCAN, with Bader's analysis of the density", "program": "our DFT code", "known_error": "In our tests on over 100 crystals, our DFT code's and VASP's mean charges of an element differed by 0.01 e in the median, and by about 0.3 e at most, in perchlorates, where our DFT code's match a calculation with all the electrons."}, "notes": ["Sites are numbered by element in the order of the structure's list, and are given only where an element's atoms differ by 0.05 e or more.", "A Bader charge is not an oxidation state: in a salt it's usually smaller, and in an alloy it also counts how the atoms share the space.", "Our own script averages the atoms' charges, and gives any maximum of the density on a bond between two like atoms of a non-metal or metalloid to those atoms.", "Electrons between the atoms, as in an electride, count as an atom's unless the density has a maximum there.", "The values leave out spin–orbit coupling.", "The remaining notes are on the crystal's structure and ground state.", "r²SCAN can give a metal moments that are too large, or that the real one lacks, and can choose the wrong order."], "structure": {"cell": {"a": 4.091, "c": 10.019}, "sites": [["Y", "2g", 0, 0.5, 0.2529], ["Mn", "1a", 0, 0, 0], ["Ir", "1c", 0.5, 0.5, 0.5], ["Ir", "1d", 0, 0, 0.5], ["Ir", "2g", 0, 0.5, 0.8645], ["Si", "1b", 0.5, 0.5, 0], ["Si", "2g", 0, 0.5, 0.6285]], "relaxed_in": "r²SCAN", "starting_structure": "a calculated one from the Alexandria database"}, "values": {"mean_charges_e": {"Y": 1.83, "Mn": 0.71, "Ir": -1.86, "Si": 1.02}, "charges_of_unlike_sites_e": {"Ir1": -1.56, "Ir2": -1.58, "Ir3": -2.14, "Si1": 0.77, "Si2": 1.14}, "mean_basin_volumes_Å3": {"Y": 14.4, "Mn": 11.3, "Ir": 23.7, "Si": 11.0}}, "ground_state": {"method": "r²SCAN", "program": "our DFT code", "energy_above_hull_meV_per_atom": 0, "magnetic_order": "antiferromagnetic"}, "run_times": {"this_property": ["Our DFT code, r²SCAN single point with Bader charges (20 atoms, 288 k-points, spin-polarised): 70 s on 16 vCPUs (AMD EPYC)."]}}